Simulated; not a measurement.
{"formula": "LiMn(PO4)F", "space_group": "P-1", "property": "effective masses", "method": {"name": "r²SCAN+U without spin–orbit coupling or phonons, as the bare bands' conductivity masses, averaged over each edge's carriers at 300 K", "program": "The DFT code and BoltzTraP2 26.3.1"}, "notes": ["A carrier's mass is the harmonic mean over directions.", "The distance to the next band is the least at one k-point, among the states within 0.1 eV of the edge.", "The moments are held in their order, which a real crystal may have lost at 300 K. Another order, even of nearly the same energy, can halve or double a heavy mass.", "Values are capped at 50 mₑ. A heavier mass is only rough, and the interpolation's noise can make it far too light.", "These masses can depend strongly on the U, and with the same U two codes differed by a quarter in one of our tests. Real carriers in such a crystal may hop as small polarons, which are left out.", "The remaining notes are on the crystal's structure and ground state.", "In our tests on oxides, the gap in r²SCAN with a U missed measured ones by 0.5 eV on average, and was about as often too wide as too narrow.", "r²SCAN+U can choose the wrong magnetic order, or give one to a crystal that really has none."], "caution": "Some of these results are doubtful; see the notes after them.", "values": {"electron_mass_mₑ": 3.3, "electron_masses_by_direction_mₑ": {"at 21° from [01−1]": 1.4, "at 8° from [1−1−1]": 6.7, "at 23° from [111]": "over 50"}, "electron_density_of_states_mass_mₑ": 5.6, "effective_density_of_conduction_states_at_300_K_per_cm3": 3.3e+20, "distance_to_the_next_conduction_band_of_its_spin_eV": 0.14, "hole_mass_mₑ": 8.7, "hole_masses_by_direction_mₑ": {"at 18° from [111]": 3.6, "at 3° from b": 14, "at 19° from [10−1]": "over 50"}, "hole_density_of_states_mass_mₑ": 11, "effective_density_of_valence_states_at_300_K_per_cm3": 9.4e+20, "distance_to_the_next_valence_band_of_its_spin_eV": 0.39}, "structure": {"cell": {"a": 5.151, "b": 5.255, "c": 7.22, "alpha": 110.08, "beta": 102.8, "gamma": 100.12}, "sites": [["Li", "2i", 0.0831, 0.438, 0.8145], ["Mn", "1a", 0, 0, 0], ["Mn", "1h", 0.5, 0.5, 0.5], ["P", "2i", 0.4493, 0.1259, 0.7649], ["O", "2i", 0.2383, 0.7648, 0.1237], ["O", "2i", 0.2953, 0.1698, 0.9304], ["O", "2i", 0.3475, 0.3156, 0.657], ["O", "2i", 0.363, 0.8179, 0.6141], ["F", "2i", 0.1107, 0.3206, 0.257]], "relaxed_in": "r²SCAN+U (U = 1.7 eV on Mn)", "starting_structure": "a calculated one from the Materials Project"}, "ground_state": {"method": "r²SCAN+U", "program": "dft", "energy_above_hull_meV_per_atom": 6, "magnetic_order": "antiferromagnetic"}, "notes_on_the_results": {"notes": ["Electrons: 1.35 mₑ at 21° from [01−1], 6.71 at 8° from [1−1−1] and 130 at 23° from [111], with a harmonic mean of 3.33. Their density-of-states mass, with all bands and valleys, is 5.55 mₑ. At the edge's own wavevector, the next band of its spin lies 0.34 eV higher. Among the states within 0.1 eV of the edge, that vertical distance falls to about 0.14 eV.", "Holes: 3.64 mₑ at 18° from [111], 14.5 at 3° from b and 1200 at 19° from [10−1], with a harmonic mean of 8.72. Their density-of-states mass, with all bands and valleys, is 11.2 mₑ. At the edge's own wavevector, the next band of its spin lies 0.48 eV lower. Among the states within 0.1 eV of the edge, that vertical distance falls to about 0.39 eV.", "The gap of these bands, 1.53 eV, is well under HSE06's, 3.12, but HSE06 can overstate the gaps of such compounds, so either may be the nearer.", "The magnetic cell is twice as large as the crystal's primitive cell. That folds the bands, so the next band can be the same one, brought from another wavevector.", "The remaining notes are on the crystal's structure and ground state.", "Learned potentials relaxed some other structures of this formula and put them higher, and DFT didn't calculate them, so one may still be lower."], "on_the_method": {"known_error": "We have no test on magnets or on bands as narrow as its electrons' and holes', whose masses depend strongly on the functional and the U, and whose real carriers often hop as small polarons."}}, "run_times": {"this_property": ["r²SCAN+U single point with band energies, 5 runs (32 atoms, 140 k-points, spin-polarised): from 57 s (bands at 86 k-points) to 2.0 min (bands at 320 k-points) on 16 vCPUs (Intel Xeon), summing to 8.9 min.", "BoltzTraP2, band interpolation and Boltzmann transport (32 atoms, 8 bands, 609 irreducible k-points): 9 s on 4 vCPUs (AMD EPYC).", "Together these used 2.4 vCPU-hours."]}}